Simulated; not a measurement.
{"material": "amorphous W₇₉Si₂₁", "family": "amorphous metals", "design": {"base": "W", "second": "Si", "second_percent": 21, "third": null, "third_percent": 0, "fourth": null, "fourth_percent": 0}, "nominal_atomic_percent": {"Si": 21.0, "W": 79.0}, "method": "One cell of this glass, which learned potentials quenched from the melt and DFT then relaxed. One cell's values scatter about the glass's. So fast a quench leaves more disorder than a real glass has, and the composition may really crystallise or unmix. VASP then calculated the cells in r²SCAN at one k-point, without spin. A cell counts as relaxed if no force is over 0.15 eV/Å. For the moduli, our DFT code relaxed the atoms of this cell further, to a tolerance of 0.01 eV/Å, in r²SCAN at one k-point, at VASP's volume and with spin treated as in VASP. No atom moved by more than 0.03 Å. Our DFT code then relaxed the atoms again under each of six strains, at ±1%. A cell gives no moduli if an atom then moves by over 0.15 Å. One k-point is coarse for a metal, so a finer mesh could move the moduli either way. The moduli are Voigt's averages, an upper bound. Neighbours are counted within the mean of their solid-angle shells, and their means are over the atoms. The mean bond length averages each kind of bond's median. The formation energy is from the elements' crystals and molecules, whose runs had their own cutoff and k-meshes, with no correction.", "check_against_measurements": {"summary": "Against measurements on amorphous metals, this method's mean error, and its root-mean-square error in a change, were: density 3% high and 9% (31 cases); Young's modulus 9% low and 17% (58 cases, and 2 with no value). Over amorphous materials of all sorts, they were 1% high and 2% for 50 bond lengths, and 1% high and 13% for 53 coordination numbers. No formation energy or thermal conductivity was compared. Magnetisations were compared almost only for alloys rich in Fe, Co and Ni. The spins start parallel, so a dilute alloy can keep a moment here and really be no ferromagnet, as Co₄₅Y₅₅ did, with 0.12 T. Moduli for which DFT relaxed the atoms under strain, as here, weren't compared with measurements. In those that were, a learned potential proposed how the atoms shift, which relaxes them less fully, and so gives stiffer values. So this record's method is probably further below measured moduli, on average, than that comparison shows.", "properties": {"density": {"bar": "missed, with an error in a change of 9%, against a bar of 5.5% and 80% for predicting no change", "least_change_taken_as_resolved": "10%"}, "Young's modulus": {"bar": "unchecked", "least_change_taken_as_resolved": "22%"}}}, "atoms_in_the_cell": {"Si": 21, "W": 79}, "density_g_per_cm3": 16.181, "youngs_modulus_gpa": 178.66, "mean_coordination": 12.44, "mean_bond_length_angstrom": 2.816, "formation_energy_ev_per_atom": 0.223, "bulk_modulus_gpa": 264.816, "shear_modulus_gpa": 64.379, "failures": [], "structure_from_the_learned_potential": {"cubic_cell_side_angstrom": 11.581, "positions_angstrom": {"Si": [[0.012, 3.167, 3.385], [11.048, 5.893, 7.618], [3.079, 6.452, 9.2], [10.451, 5.289, 0.725], [7.845, 10.432, 10.803], [0.468, 8.177, 6.705], [5.303, 0.812, 0.681], [5.942, 11.432, 5.256], [4.499, 2.07, 7.301], [0.242, 6.8, 2.585], [2.053, 3.077, 6.192], [5.062, 8.691, 6.506], [1.733, 10.595, 6.184], [7.582, 1.063, 3.818], [2.964, 10.071, 9.18], [9.976, 4.196, 9.039], [11.013, 0.615, 7.517], [6.218, 8.681, 4.521], [4.421, 10.089, 0.775], [6.678, 4.674, 6.47], [1.264, 9.474, 10.89]], "W": [[4.254, 4.001, 5.441], [3.935, 6.865, 4.781], [8.212, 10.306, 4.287], [7.068, 1.241, 10.413], [10.972, 3.009, 10.95], [6.31, 3.398, 8.735], [6.141, 10.713, 2.658], [6.37, 8.582, 0.196], [4.53, 11.007, 7.448], [7.722, 8.227, 9.542], [10.55, 9.0, 3.289], [1.668, 8.246, 4.427], [5.71, 3.464, 0.227], [9.742, 8.093, 7.7], [1.9, 5.753, 6.832], [9.569, 0.671, 0.019], [7.944, 5.504, 8.697], [7.022, 7.233, 7.023], [1.232, 4.256, 1.344], [9.201, 10.756, 8.583], [1.685, 5.169, 4.132], [2.392, 2.477, 3.571], [9.816, 3.07, 1.725], [0.13, 0.411, 10.074], [10.653, 10.154, 5.774], [3.347, 0.905, 5.379], [8.261, 3.697, 10.974], [0.842, 7.033, 0.118], [11.109, 6.804, 5.022], [10.111, 0.539, 3.164], [2.068, 9.323, 1.897], [5.372, 6.27, 1.262], [7.591, 1.597, 1.474], [2.701, 6.583, 2.074], [7.223, 4.431, 2.21], [5.568, 5.837, 10.019], [3.59, 7.912, 11.308], [4.706, 6.056, 7.253], [1.875, 2.527, 10.425], [8.944, 5.621, 5.97], [4.148, 4.461, 2.713], [3.426, 0.111, 2.481], [8.637, 10.226, 1.55], [5.312, 2.104, 3.104], [9.892, 7.777, 1.051], [0.793, 7.586, 9.115], [6.477, 5.976, 4.279], [4.383, 1.823, 9.88], [3.773, 9.908, 4.666], [11.479, 10.569, 1.121], [5.349, 10.726, 10.059], [6.758, 0.835, 7.801], [1.094, 11.117, 3.748], [7.589, 7.91, 2.554], [10.316, 9.293, 10.5], [7.33, 9.894, 6.949], [9.336, 5.732, 3.148], [6.409, 2.373, 5.581], [3.249, 3.979, 8.439], [8.882, 0.701, 5.968], [9.264, 1.797, 8.999], [4.55, 8.408, 2.614], [5.032, 8.311, 8.946], [3.278, 4.953, 11.331], [2.809, 8.348, 7.203], [3.367, 2.426, 0.978], [0.152, 1.467, 5.312], [7.788, 6.169, 0.127], [8.83, 3.222, 6.903], [0.671, 1.494, 1.365], [11.253, 4.131, 5.665], [10.022, 6.52, 10.094], [0.326, 2.939, 8.095], [8.673, 7.965, 5.049], [0.912, 5.016, 9.801], [2.693, 11.567, 11.264], [0.486, 10.06, 8.292], [9.143, 3.063, 4.26], [2.166, 0.953, 8.014]]}}, "structure_relaxed_by_dft": {"cubic_cell_side_angstrom": 11.575, "positions_angstrom": {"Si": [[11.458, 2.967, 3.373], [11.074, 5.783, 7.603], [3.031, 6.48, 9.282], [10.432, 5.273, 0.617], [7.81, 10.43, 10.723], [0.475, 8.299, 6.64], [5.259, 0.791, 0.695], [5.96, 11.397, 5.277], [4.45, 2.043, 7.318], [0.306, 6.772, 2.639], [2.081, 3.055, 6.286], [5.033, 8.743, 6.444], [1.797, 10.566, 6.16], [7.522, 1.07, 3.831], [2.999, 9.997, 9.182], [9.849, 4.263, 9.104], [10.959, 0.692, 7.562], [6.298, 8.565, 4.491], [4.408, 10.089, 0.904], [6.725, 4.664, 6.41], [1.181, 9.434, 10.865]], "W": [[4.302, 3.964, 5.485], [4.102, 6.834, 4.92], [8.256, 10.312, 4.178], [7.026, 1.295, 10.453], [10.919, 2.983, 10.966], [6.182, 3.426, 8.712], [6.043, 10.697, 2.764], [6.352, 8.614, 0.15], [4.472, 10.987, 7.406], [7.677, 8.221, 9.382], [10.659, 9.032, 3.335], [1.777, 8.147, 4.437], [5.575, 3.412, 0.128], [9.753, 8.061, 7.584], [1.969, 5.633, 6.941], [9.529, 0.696, 0.066], [7.788, 5.612, 8.617], [6.944, 7.229, 6.662], [1.164, 4.265, 1.383], [9.227, 10.745, 8.512], [1.759, 5.162, 4.204], [2.358, 2.568, 3.604], [9.722, 3.084, 1.705], [0.069, 0.409, 10.109], [10.615, 10.276, 5.781], [3.313, 0.939, 5.374], [8.09, 3.836, 10.949], [0.902, 7.026, 0.129], [11.207, 6.705, 5.1], [10.071, 0.537, 3.162], [2.101, 9.298, 1.912], [5.433, 6.253, 1.197], [7.54, 1.535, 1.474], [2.741, 6.552, 2.099], [7.322, 4.494, 1.936], [5.523, 5.822, 10.101], [3.63, 8.015, 11.298], [4.803, 5.983, 7.47], [1.845, 2.468, 10.41], [8.997, 5.6, 5.898], [4.149, 4.484, 2.717], [3.369, 0.23, 2.491], [8.695, 10.121, 1.457], [5.271, 2.162, 3.144], [10.104, 7.783, 1.105], [0.754, 7.6, 9.034], [6.657, 5.881, 4.099], [4.293, 1.561, 9.796], [3.794, 9.959, 4.563], [11.483, 10.584, 1.15], [5.307, 10.706, 10.105], [6.726, 0.824, 7.847], [1.096, 11.111, 3.763], [7.665, 7.884, 2.468], [10.214, 9.287, 10.472], [7.268, 9.884, 7.014], [9.472, 5.741, 3.052], [6.404, 2.345, 5.643], [3.339, 3.973, 8.632], [8.79, 0.682, 5.983], [9.209, 1.8, 9.052], [4.618, 8.257, 2.648], [5.071, 8.3, 8.881], [3.17, 5.017, 11.432], [2.825, 8.292, 7.236], [3.307, 2.444, 0.956], [0.174, 1.397, 5.364], [7.914, 6.413, 0.029], [8.862, 3.2, 6.906], [0.683, 1.501, 1.379], [11.317, 4.027, 5.63], [10.056, 6.67, 10.053], [0.312, 2.995, 8.143], [8.772, 7.97, 4.972], [0.839, 5.039, 9.863], [2.631, 11.435, 11.285], [0.543, 10.131, 8.279], [9.017, 3.111, 4.291], [2.074, 0.949, 7.996]]}}, "run_times": ["tight r²SCAN relaxation in our DFT code, 6 runs (100 atoms): 27 to 47 s each on 16 vCPUs (AMD EPYC, Intel Xeon).", "r²SCAN relaxations in our DFT code at a strain of each sign, 27 runs (100 atoms): 40 to 191 s each on 16 vCPUs (AMD EPYC, Intel Xeon)."]}